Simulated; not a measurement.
{"formula": "Ag2AuF", "space_group": "P4/mmm", "property": "Bader charges", "method": {"name": "r²SCAN, with Bader's analysis of the density", "program": "our DFT code", "known_error": "In our tests on over 100 crystals, our DFT code's and VASP's mean charges of an element differed by 0.01 e in the median, and by about 0.3 e at most, in perchlorates, where our DFT code's match a calculation with all the electrons."}, "notes": ["A Bader charge is not an oxidation state: in a salt it's usually smaller, and in an alloy it also counts how the atoms share the space.", "Our own script averages the atoms' charges, and gives any maximum of the density on a bond between two like atoms of a non-metal or metalloid to those atoms.", "Electrons between the atoms, as in an electride, count as an atom's unless the density has a maximum there.", "The values leave out spin–orbit coupling."], "structure": {"cell": {"a": 2.893, "c": 7.295}, "sites": [["Ag", "2g", 0, 0, 0.2818], ["Au", "1c", 0.5, 0.5, 0], ["F", "1d", 0.5, 0.5, 0.5]], "relaxed_in": "r²SCAN", "starting_structure": "a calculated one from the Alexandria database"}, "values": {"mean_charges_e": {"Ag": 0.46, "Au": -0.17, "F": -0.75}, "mean_basin_volumes_Å3": {"Ag": 15.7, "Au": 18.8, "F": 11.0}}, "ground_state": {"method": "r²SCAN", "program": "our DFT code", "energy_above_hull_meV_per_atom": 2, "magnetic_order": "none"}, "run_times": {"this_property": ["Our DFT code, r²SCAN single point with Bader charges (4 atoms, 3,468 k-points): 17 s on 4 vCPUs (AMD EPYC)."]}}